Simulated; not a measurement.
{"formula": "C11H14O4", "space_group": "P2_1", "property": "relaxed structure and formation energy", "method": {"name": "r²SCAN+rVV10", "program": "dft", "known_error": "On molecular and organic crystals with hydrogen in our tests, none with a Hubbard U, it put 14 formation energies 0.1 eV per atom below their measured enthalpies, and made volumes 5% too small, on average. Its competing phases and elements may have used any of our builds. Put on one zero, their energies agreed within 0.13 meV per atom in nine of ten, but about one magnetic run in fifty ended in another state."}, "notes": ["The hull is built from a list of measured and predicted phases of these elements, in the same method. Most of those were relaxed by a learned potential and then loosely by DFT, which in a few left the potential's cell as it was.", "The formation energy leaves out zero-point energy, which matters with so much hydrogen.", "The cohesive energy is relative to free atoms, and not to free molecules.", "An organic compound can lie far above the hull and still keep, since its bonds change only over high barriers.", "The groups are judged by their atoms' distances, and leave out bonds to metals.", "A label such as C1 counts that element's sites, in the structure's order.", "The formation energy is relative to graphite, H₂ molecules and O₂ molecules.", "Our list of phases has no other structure of this formula, so none was compared.", "In a crystal of molecules, the gap in r²SCAN+rVV10 was typically 35 to 45% narrower than by G₀W₀ in our tests."], "values": {"formation_energy_eV_per_atom": -0.316, "energy_above_hull_meV_per_atom": 192, "cohesive_energy_eV_per_atom": 4.76, "band_gap_eV": 4.46, "gap_is_direct": false, "least_direct_gap_eV": 4.53, "density_g_per_cm3": 1.48, "volume_Å3_per_atom": 8.12, "magnetic_order": "none", "covalent_groups_of_non_metals_per_formula_unit": {"C11H14O4": 1}, "dimensions_of_bonding": 0, "is_polar": true, "nearest_neighbours_Å": {"H–O": 0.98, "C–H": 1.08, "C–C": 1.39, "C–O": 1.41}, "neighbours": {"C1": "2 H at 1.09 Å (108° apart), 1 O at 1.43 Å and 1 C at 1.51 Å (O–C–C 111°)", "C2, C5, C8 and C9": "1 H at 1.09 to 1.10 Å, 1 O at 1.41 to 1.45 Å and 2 C at 1.50 to 1.53 Å", "C3, C4, C7, C10 and C11": "1 H at 1.08 to 1.09 Å and 2 C at 1.39 to 1.40 Å (C–C–C 120°)", "C6": "3 C (1 at 1.39, 1 at 1.40 and 1 at 1.50 Å)", "H1, H2, H3, H4, H5, H7, H8, H11, H12, H13 and H14": "1 C at 1.08 to 1.10 Å", "H6, H9 and H10": "1 O at 0.98 to 0.99 Å, facing 1 O at 1.68 to 1.75 Å (O–H···O 165 to 173°)", "O1": "2 C at 1.42 and 1.45 Å (110° apart)", "O2, O3 and O4": "1 H at 0.98 to 0.99 Å and 1 C at 1.41 to 1.43 Å"}, "lowest_mixture_of_other_formulas": [{"formula": "H2O", "space_group": "R-3", "share_of_atoms": 0.414, "formation_energy_eV_per_atom": -1.067, "structure_is_from": "the Materials Project"}, {"formula": "C", "share_of_atoms": 0.328}, {"formula": "CH4", "space_group": "I-43m", "share_of_atoms": 0.259, "formation_energy_eV_per_atom": -0.258, "structure_is_from": "the Materials Project"}], "energy_above_that_mixture_meV_per_atom": 192}, "structure": {"cell": {"a": 6.65, "b": 6.616, "c": 10.851, "beta": 99.56}, "sites": [["C", "2a", 0.0271, 0, 0.1777], ["C", "2a", 0.101, 0.1534, 0.0919], ["C", "2a", 0.1076, 0.5698, 0.3565], ["C", "2a", 0.1134, 0.6876, 0.4633], ["C", "2a", 0.2636, 0.4536, 0.1719], ["C", "2a", 0.2673, 0.5777, 0.2882], ["C", "2a", 0.2793, 0.813, 0.5031], ["C", "2a", 0.3268, 0.1352, 0.0827], ["C", "2a", 0.4225, 0.2841, 0.184], ["C", "2a", 0.4327, 0.7056, 0.3277], ["C", "2a", 0.4394, 0.8214, 0.4351], ["H", "2a", -0.022, 0.4737, 0.3237], ["H", "2a", -0.0126, 0.6813, 0.5153], ["H", "2a", 0.0107, 0.1377, -0.0012], ["H", "2a", 0.0645, 0.8484, 0.1488], ["H", "2a", 0.1027, 0.0221, 0.2743], ["H", "2a", 0.254, 0.4083, 0.8803], ["H", "2a", 0.2855, 0.9037, 0.5868], ["H", "2a", 0.2939, 0.5536, 0.0955], ["H", "2a", 0.2921, 0.746, 0.8297], ["H", "2a", 0.3626, 0.0772, 0.9113], ["H", "2a", 0.3838, -0.019, 0.1005], ["H", "2a", 0.4298, 0.2095, 0.2752], ["H", "2a", 0.4309, 0.4189, 0.5345], ["H", "2a", 0.4426, 0.2148, 0.7251], ["O", "2a", 0.072, 0.3555, 0.1365], ["O", "2a", 0.1875, 0.5152, 0.825], ["O", "2a", 0.3658, 0.1997, 0.9637], ["O", "2a", 0.3855, 0.8624, 0.8289]], "relaxed_in": "r²SCAN+rVV10", "before_relaxation": {"source": "a measured one from the Crystallography Open Database", "space_group": "P2_1", "cell": {"a": 6.773, "b": 6.739, "c": 11.023, "beta": 99.64}, "sites": [["C", "2a", 0.0304, 0, 0.1778], ["C", "2a", 0.1034, 0.1502, 0.0925], ["C", "2a", 0.1099, 0.5585, 0.3549], ["C", "2a", 0.1167, 0.6733, 0.4613], ["C", "2a", 0.2651, 0.4471, 0.1711], ["C", "2a", 0.2677, 0.5682, 0.2874], ["C", "2a", 0.2788, 0.7984, 0.5008], ["C", "2a", 0.3266, 0.1322, 0.0834], ["C", "2a", 0.4215, 0.2795, 0.183], ["C", "2a", 0.4301, 0.6955, 0.3266], ["C", "2a", 0.4365, 0.8091, 0.4334], ["H", "2a", 0.002, 0.4764, 0.327], ["H", "2a", 0.005, 0.6574, 0.503], ["H", "2a", 0.021, 0.1284, 0.009], ["H", "2a", 0.061, 0.8654, 0.1496], ["H", "2a", 0.101, 0.0164, 0.266], ["H", "2a", 0.237, 0.4184, 0.875], ["H", "2a", 0.282, 0.8834, 0.5739], ["H", "2a", 0.287, 0.5364, 0.104], ["H", "2a", 0.308, 0.7544, 0.826], ["H", "2a", 0.361, 0.0974, 0.923], ["H", "2a", 0.371, 0.0004, 0.101], ["H", "2a", 0.428, 0.2094, 0.2644], ["H", "2a", 0.446, 0.3934, 0.5403], ["H", "2a", 0.457, 0.2044, 0.719], ["O", "2a", 0.0746, 0.3497, 0.1361], ["O", "2a", 0.1828, 0.5148, 0.8273], ["O", "2a", 0.3634, 0.1965, 0.9647], ["O", "2a", 0.3889, 0.8582, 0.8306]]}}, "measured": ["Measured at 100 K: a = 6.773 Å, b = 6.739 Å, c = 11.023 Å and β = 99.64° (Journal of Organic Chemistry, 2011; COD 4026602). The relaxed volume is 5.1% smaller. In the measured cell, the relaxed fractional coordinates put every atom but H within 0.07 Å of its measured place, and every H within 0.23 Å. A measured place of H is often rough, above all where it was found with X-rays, which hardly see H and put it too near the atom that it is bonded to."], "notes_on_the_results": {"notes": ["DFT reaches this structure both by itself and after a learned potential has taken the relaxation's first steps. No distortion of lower symmetry was looked for, except any that an order of spins or orbitals brings, so the crystal may be unstable against one.", "Its volume ends 5% smaller than in the measured structure from which it began. The calculation leaves out thermal and zero-point expansion.", "The strongest bonds, judged by their lengths, form separate C₁₁H₁₄O₄ groups, and the shortest contact between those is H–O at 1.68 Å. Between atoms other than H it is O–O at 2.64 Å.", "No moments survive from a start with parallel spins.", "The band gap is indirect, from the zone-boundary point k = (0, 0, 0.5) to the zone-boundary point k = (0.5, 0, 0). The least direct gap lies at the zone-boundary point k = (0.5, 0, −0.5). Here k is in the reciprocal axes of the conventional cell."]}, "run_times": {"relaxation_and_ground_state": ["The learned potential PET-MAD, first guess at the structure, which DFT may not use (58 atoms): 27 s on 4 vCPUs (Intel Xeon).", "r²SCAN+rVV10 single point, 2 runs (58 atoms, 24 k-points, spin-polarised): 16 to 17 s each on 16 vCPUs (AMD EPYC).", "r²SCAN+rVV10 relaxation, 4 runs (58 atoms): from 13 s (12 k-points, 7 steps) to 35 s (24 k-points, 12 steps) on 16 vCPUs (AMD EPYC), summing to 87 s.", "r²SCAN+rVV10 single point with band energies, 3 runs (58 atoms, 24 k-points): from 13 s (bands at 10 k-points) to 33 s (bands at 77 k-points) on 16 vCPUs (AMD EPYC), summing to 64 s.", "Together these used 51 vCPU-minutes."]}}